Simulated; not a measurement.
{"formula": "Fe2Ga2S5", "space_group": "P-3m1", "property": "one free layer's structure and bands, and the energy to peel it off the crystal", "method": {"name": "r²SCAN+rVV10, with HSE06 for the gap that is marked so", "program": "dft", "known_error": "Layers with moments or a Hubbard U are all but untested against measurement, and in our tests of r²SCAN+rVV10 on others its exfoliation energies lay within the wide scatter of measurements for three crystals and 35% under the one measurement for a fourth, the gaps of 11 monolayers were on average a fifth narrower than tunnelling spectra give on a substrate (which itself narrows them), and the ionisation energies of three dichalcogenides were within 0.15 eV of the usual values on a substrate, so that with the narrow gaps their affinities came out 0.4 to 0.6 eV too large, while wide-gap BN's ionisation energy was 1.5 eV too small. Those tests were all without HSE06."}, "notes": ["The gap is called direct or indirect in the zone of the layer's magnetic cell.", "Here k is in the reciprocal vectors of the layer's cell.", "The layer's values leave out spin–orbit coupling.", "The free layer keeps the order of spins that it has within the crystal, and no other was tried.", "The crystal's spins or orbitals distort it. The bulk structure given here averages that out, but the layer keeps it, and its strain and contacts are counted from the distorted crystal.", "The shortest contact between the crystal's layers is S–S.", "The layer was relaxed with about 14 Å of vacuum between its images, keeping its symmetry, and wasn't tested for distortions or unstable vibrations. Its cell is converged to about 0.3% by its stress, with any steps made between relaxations in fixed cells.", "The space group and the ground state are the bulk crystal's, as are the sizes of the errors in the later notes, though their warnings about the method hold for the layer too.", "The remaining notes are on the crystal's structure and ground state.", "r²SCAN's large moments can open a gap in a chalcogenide or pnictide of Fe, Co or Ni that is really a metal, as FeSe is, though a real gap may also be over twice as wide.", "r²SCAN+rVV10 can choose the wrong magnetic order, or give one to a crystal that really has none."], "caution": "Some of these results are doubtful; see the notes after them.", "structure": {"free_layer": {"layer_group_in_its_standard_setting": "c2/m11", "cell": {"a": 3.598, "b": 6.326, "gamma": 90.0}, "columns": ["element", "x", "y", "height_Å", "moment_within_its_sphere_μB"], "atoms": [["Fe", 0.0, 0.6699, -1.418, 3.35], ["Fe", 0.5, 0.1699, -1.418, -3.35], ["Fe", 0.0, 0.3301, 1.418, -3.35], ["Fe", 0.5, 0.8301, 1.418, 3.35], ["Ga", 0.0, 0.3312, -4.863, 0.0], ["Ga", 0.5, 0.8312, -4.863, 0.0], ["Ga", 0.0, 0.6688, 4.863, 0.0], ["Ga", 0.5, 0.1688, 4.863, 0.0], ["S", 0.0, 0.6633, -5.886, -0.01], ["S", 0.5, 0.1633, -5.886, 0.01], ["S", 0.0, 0.3391, -2.662, -0.03], ["S", 0.5, 0.8391, -2.662, 0.03], ["S", 0.0, 0.0, 0.0, 0.0], ["S", 0.5, 0.5, 0.0, 0.0], ["S", 0.0, 0.6609, 2.662, 0.03], ["S", 0.5, 0.1609, 2.662, -0.03], ["S", 0.0, 0.3367, 5.886, 0.01], ["S", 0.5, 0.8367, 5.886, -0.01]], "relaxed_in": "r²SCAN+rVV10"}, "bulk_crystal": {"cell": {"a": 3.625, "c": 14.944}, "sites": [["Fe", "2d", "1/3", "2/3", 0.0948], ["Ga", "2d", "1/3", "2/3", 0.6747], ["S", "1a", 0, 0, 0], ["S", "2d", "1/3", "2/3", 0.3935], ["S", "2d", "1/3", "2/3", 0.822]], "relaxed_in": "r²SCAN+rVV10", "starting_structure": "a calculated one from the Materials Project"}}, "values": {"exfoliation_energy_meV_per_Å2": 17.0, "exfoliation_energy_meV_per_atom": 21, "layer_band_gap_eV": 0.48, "layer_gap_is_direct": null, "layer_least_direct_gap_eV": 0.57, "layer_least_direct_gap_at": "a point near k = (0.19, 0.5)", "layer_band_gap_hse06_eV": 2.05, "layer_ionisation_energy_eV": 4.27, "layer_electron_affinity_eV": 3.79, "layer_magnetic_order": "antiferromagnetic", "layer_thickness_between_outermost_nuclei_Å": 11.77, "layer_strain_when_freed_percent": 0.0, "layer_spacing_in_the_crystal_Å": 14.94, "shortest_contact_between_layers_Å": 3.8}, "ground_state": {"method": "r²SCAN+rVV10", "program": "dft", "energy_above_hull_meV_per_atom": 51, "magnetic_order": "antiferromagnetic", "kind_of_order_is_decided_in_this_method": false}, "notes_on_the_results": {"notes": ["The layer's gap comes out indirect, with its valence top at a point near k = (0.19, 0.5) and its conduction bottom at a point near k = (0.46, 0.5), but by under 0.1 eV, too little for the method to settle.", "In HSE06, by the DFT code, at the same positions and without spin–orbit coupling, the layer's gap is 2.05 eV. The crystal's gap in HSE06 is 1.92 eV.", "The cell given is the layer's magnetic one, with 2 times the area of its chemical cell.", "The remaining notes are on the crystal's structure and ground state.", "Another structure of this formula, one from the Materials Project in space group P6_3/mmc, lies 10 meV per atom below the crystal.", "The magnetic order is in doubt, since the runs that ranked the orders may have filled the orbitals differently.", "In its magnetic order, a distortion strains the crystal by up to 0.7% and shifts atoms by up to 0.04 Å, which is averaged out in the structure that is given."]}, "run_times": {"this_property": ["r²SCAN+rVV10 single point, 7 runs (18 atoms, spin-polarised): from 15 s (45 k-points, cell with vacuum) to 26 s (135 k-points) on 16 vCPUs (AMD EPYC), summing to 2.5 min.", "r²SCAN+rVV10 relaxation in a fixed cell, 3 runs (18 atoms, 45 k-points, spin-polarised, cell with vacuum): from 18 s (4 steps) to 19 s (3 steps) on 16 vCPUs (AMD EPYC), summing to 55 s.", "r²SCAN+rVV10 single point with band energies, 3 runs (18 atoms, 45 k-points, spin-polarised, cell with vacuum): from 22 s (bands at 18 k-points) to 39 s (bands at 82 k-points) on 16 vCPUs (AMD EPYC), summing to 92 s.", "HSE06 single point with band energies (18 atoms, 18 k-points, bands at 4 k-points, spin-polarised, cell with vacuum): 92 s on 32 vCPUs (AMD EPYC).", "HSE06 single point with band energies (18 atoms, 36 k-points, bands at 4 k-points, spin-polarised): 2.0 min on 16 vCPUs (AMD EPYC).", "Together these used 2.7 vCPU-hours."]}}